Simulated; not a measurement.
{"step": "SiHBr3* → SiHBr2* + Br*", "face": "tetragonal WSi₂(112)", "about": "Part of a network of reactions for the thermal atomic layer deposition of WSi2 on itself. The slab was cut from the crystal at rev-vdW-DF2's lattice (a = 3.226, c = 7.858 Å), and is 8.4 Å thick, with its lowest 57% of atoms held and Si outermost. In rev-vdW-DF2 it had the lowest surface energy of 19 endings of 9 low-index faces that aren't polar, each in its smallest cell, at chemical potentials midway between those of the film's equilibria with its two neighbouring solids. In rev-vdW-DF2's tests of this slab with Cl, CO and an adatom, a finer k-mesh than the energies' moved an energy of adsorption by up to 0.005 eV (0.3%), a wider cell (where the site was the same) by 0.04 eV (2.4%), and more held layers by 0.09 eV (5.5%), where the percentages are of those energies' mean size. Its outer atoms shift off their symmetric places, in patterns that lie within 0.02 eV a cell of one another. The film is taken to be this form of the crystal, though it may grow in another, or be amorphous.", "method": "Plane-wave PAW DFT in our DFT code. rev-vdW-DF2 made the structures and vibrations, from starts that learned potentials proposed, and r²SCAN+rVV10, optB88-vdW and RPBE are single points on those structures. optB88-vdW is close kin to rev-vdW-DF2, so their agreement shows little, and RPBE has no dispersion, so it binds large fragments too weakly. A star marks what is adsorbed. Each fragment is alone in its cell on a clean face, where a film that grows is crowded and rough. Energies are electronic, with no zero-point energy unless they say so. The slab is W24Si60, with its lowest 48 atoms held, in a cell of 1.24 nm² by 25 Å, with a dipole correction. Its k-mesh is 2×2 shifted for structures and 3×3 for energies, which are extrapolated from a Gaussian smearing of 0.2 eV. Each energy had a search for lower electronic states. rev-vdW-DF2's also tested for a magnet, and the other methods have spin only where it found one. Wavenumbers are with the slab held still, so by the reduced mass the stretch of a bond to one of its atoms is too low, by up to about half where that atom is much the lighter. Reactants and products are each at their lowest found, and apart, from runs that aren't among those timed here. For a metal complex that any cycle doses, a whole silane, H2, O2, O3 and N2O, that is only among the forms in which it lands from the gas. Free molecules and solids were relaxed in rev-vdW-DF2 too, in cells and meshes of their own, and each method has one cutoff for them and the slab. Atoms count as bonded within 1.22 times the sum of their covalent radii plus 0.1 Å, and hollows of different stacking aren't told apart.", "search": "The learned potential PET-MAD began 18 scans and 40 guesses with the bonds half made, and refined the lowest, which it also tried at 24 other places. Another learned potential climbed from 32 copies of the lowest tops. DFT tried 3 of the lowest paths, and a lower one may exist. Moves between sites and conformers are taken to be faster than the step. One calculator jumped between all these structures, which is the likely cause of any warning on its trajectory's energy.", "known_errors": ["Against 15 barriers of small molecules on Ru, Rh, Ir and NiAl, derived from measurements (three are those of functionals that match molecular beams, one of them RPBE), the mean absolute error was 0.41 eV (46% of the mean size) in rev-vdW-DF2, 0.50 (55%) in r²SCAN+rVV10, 0.35 (39%) in optB88-vdW and 0.16 (18%) in RPBE. On average rev-vdW-DF2 put the 7 from the gas 0.56 eV (77%) too low, the 5 splittings on the surface 0.29 eV (31%) too low and the 3 recombinations 0.28 eV (22%) too high. In rev-vdW-DF2, 29 differences between them of over 0.2 eV (0.87 on average) were 58% off, and 86% had the right sign. So rev-vdW-DF2 missed our pass mark (0.2 eV and 25%, with differences under 50% off and 85% right in sign). RPBE met it. Trends between faces are barely tested. No measured case had a halogen, a precursor or a large ligand, or was on Mo or a silicide.", "A random 162 steps were searched again on PET-MAD alone, about three times as hard and from another seed. In rev-vdW-DF2 its top was over 0.1 eV lower (about 14% of a typical barrier) in 24, and that much higher in 11. Only 10 of the lower ones were converged saddles that lead to the products, and those were at most 0.5 eV lower.", "As a test of the program alone, VASP made r²SCAN+rVV10 single points on the same structures for 1099 steps of smaller fragments without spin. Its barriers differed from our DFT code's by a mean 0.004 eV (0.6% of their mean size), and by at most 0.03."], "outcome": "The top is a saddle that was converged on DFT's forces, with a negative curvature along its mode. DFT relaxations from its two sides gave the structures before and after it. Those could stop at 0.05 eV/Å, so either may be a shelf and no true minimum.", "top_above_the_reactants_eV": {"rev-vdW-DF2": 0.33, "r²SCAN+rVV10": 0.41, "optB88-vdW": 0.43, "RPBE": 0.52, "range": "0.19 eV, 45% of their mean size (0.10 eV without RPBE)"}, "top_above_the_free_molecule_eV": {"rev-vdW-DF2": -0.17, "r²SCAN+rVV10": -0.11, "optB88-vdW": -0.19, "RPBE": 0.77, "range": "0.96 eV, 310% of their mean size (0.08 eV without RPBE)", "signs": "differ, but only by RPBE's"}, "reaction_energy_eV": {"rev-vdW-DF2": -1.5, "r²SCAN+rVV10": -1.65, "optB88-vdW": -1.49, "RPBE": -1.46, "range": "0.19 eV, 12% of their mean size (0.16 eV without RPBE)", "signs": "agree"}, "rates": {"about": "By transition-state theory, at kT/h over the highest in free energy of the top and the two sides, with no tunnelling, diffusion or count of equivalent paths. Where two fragments meet, a constant is per site, and is to be multiplied by both coverages. The adsorbate's atoms vibrate harmonically on a rigid slab, with imaginary modes and those under 50 cm⁻¹ raised to that, which understates the entropy of what is loosely bound.", "°C": [200, 300, 400], "forward": {"rev-vdW-DF2_zero_point_change_to_the_top_eV": -0.05, "rev-vdW-DF2_prefactor_over_the_top_at_300_°C_per_s": "2.2e+12", "log10_rate_constant_per_s": {"rev-vdW-DF2": [9.3, 9.9, 10.3], "r²SCAN+rVV10": [8.5, 9.2, 9.7], "optB88-vdW": [8.3, 9.0, 9.6], "RPBE": [7.3, 8.2, 8.9], "range": [2.0, 1.7, 1.4], "range_without_RPBE": [1.0, 0.9, 0.7]}}, "backward": {"rev-vdW-DF2_zero_point_change_to_the_top_eV": -0.04, "rev-vdW-DF2_prefactor_over_the_top_at_300_°C_per_s": "2.0e+12", "log10_rate_constant_per_s": {"rev-vdW-DF2": [-6.9, -3.5, -1.2], "r²SCAN+rVV10": [-9.2, -5.5, -2.8], "optB88-vdW": [-7.7, -4.2, -1.7], "RPBE": [-8.4, -4.8, -2.2], "range": [2.3, 2.0, 1.6], "range_without_RPBE": [2.3, 2.0, 1.6]}}, "from_the_gas": {"about": "Of an ideal gas that is trapped at every collision, and then either leaves or takes this step, on 15 sites a nm².", "collisions_per_site_and_s_at_10_Pa": [4900.0, 4500.0, 4100.0], "log10_chance_per_collision": {"rev-vdW-DF2": [-2.7, -2.9, -3.0], "r²SCAN+rVV10": [-3.3, -3.4, -3.4], "optB88-vdW": [-2.5, -2.7, -2.8], "RPBE": [-12.8, -11.2, -10.1], "range": [10.3, 8.5, 7.3], "range_without_RPBE": [0.8, 0.7, 0.6]}}}, "in_rev-vdW-DF2": {"apart": {"SiHBr3*": "no bond to the slab", "Br*": "Br to 1 Si", "SiHBr2*": "Si to 1 Si"}, "along_the_path": {"before": {"eV_against_the_top_on_the_structures_mesh": -0.36, "parting_Si2–Br5_Å": 2.22, "bonded": "no bond to the slab"}, "top": {"eV_against_the_top_on_the_structures_mesh": 0.0, "parting_Si2–Br5_Å": 2.37, "bonded": "Br to 1 Si"}, "after": {"eV_against_the_top_on_the_structures_mesh": -1.8, "parting_Si2–Br5_Å": 4.59, "bonded": "Si to 1 Si; Br to 1 Si"}}, "at_the_top": {"bonds_to_the_slab_Å": {"Br5–Si(s)": [2.71]}, "own_bonds_Å": {"Br1–Si2": 2.23, "Si2–H3": 1.52, "Si2–Br4": 2.26, "Si2–Br5": 2.37}, "bader_charge_e": -0.18, "bader_charges_e": {"Br1": -0.64, "Si2": 2.19, "H3": -0.56, "Br4": -0.6, "Br5": -0.56}, "work_function_eV": {"clean": 4.63, "with_it": 4.73}, "largest_move_of_a_slab_atom_Å": 0.12, "wavenumbers_cm-1": "124i 15 24 28 52 65 98 107 133 203 335 417 641 661 1824", "structure_Å": "Br1 0.00 0.00 3.89; Si2 -0.58 -1.47 2.31; H3 0.18 -0.95 1.10; Br4 -2.56 -2.30 3.00; Br5 0.73 -3.42 2.64; Si(s) 0.87 -3.73 -0.06"}}, "notes": ["SiHBr3* is taken as it lands from the gas, with no full bond from its Si to the slab. A form with one may be much lower, and may be the one in which it lands on another face.", "In RPBE the reactant lies above the free molecule at this structure, so that method's rates here mean little."], "run_times": ["a search for a fragment's poses with the learned potential PET-MAD (89 atoms): 579 s on 16 vCPUs (Intel Xeon).", "a search for a step's saddles with the learned potential PET-MAD (89 atoms): 781 s on 16 vCPUs (Intel Xeon).", "rev-vdW-DF2 search for a saddle and its ends in our DFT code, with the learned potential PET-MAD choosing the steps, 2 runs (89 atoms): 603 to 605 s each on 16 vCPUs (AMD EPYC).", "rev-vdW-DF2 relaxation of a slab in our DFT code (84 atoms): 26 s on 16 vCPUs (AMD EPYC).", "rev-vdW-DF2 single point on a slab in our DFT code, with a search for lower electronic states, 3 runs (84 to 89 atoms): 16 to 440 s each on 16 vCPUs (AMD EPYC, Intel Xeon).", "r²SCAN+rVV10 single point on a slab in our DFT code, with a search for lower electronic states, 2 runs (84 to 89 atoms): 82 to 106 s each on 16 vCPUs (AMD EPYC).", "optB88-vdW single point on a slab in our DFT code, with a search for lower electronic states, 2 runs (84 to 89 atoms): 29 to 36 s each on 16 vCPUs (AMD EPYC).", "RPBE single point on a slab in our DFT code, with a search for lower electronic states, 2 runs (84 to 89 atoms): 19 to 48 s each on 16 vCPUs (AMD EPYC, Intel Xeon).", "searches for saddles and their ends with a learned potential, and not DFT (89 atoms): 21 s on one shared H100.", "rev-vdW-DF2 force constants of an adsorbate by finite differences in our DFT code (89 atoms): 605 s on 16 vCPUs (Intel Xeon)."]}